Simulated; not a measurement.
{"material": "amorphous Al₅₂Hf₄₈ oxynitride with 11% N", "family": "amorphous high-κ oxides", "design": {"base": "Hf", "second": "Al", "second_percent": 52, "third": null, "third_percent": 0, "fourth": null, "fourth_percent": 0, "nitrogen": 11}, "nominal_atomic_percent": {"Al": 19.63, "Hf": 18.12, "N": 6.85, "O": 55.41}, "method": "The learned potential PET-MAD-S 1.6 cooled 6 melts of about 98 atoms (starting temperature 4000 to 4500 K) at 87 to 98 K/ps, with its pressure corrected to DFT's, to 45% of their starting temperature, and then to 300 K in a few ps. r²SCAN+rVV10 then relaxed each glass's atoms and volume at 0 K. Springs kept the hot anions from pairing. So fast a quench leaves more disorder than a real glass has, and the composition may really crystallise or unmix. VASP then calculated the cells in r²SCAN+rVV10 at one k-point, without spin. A cell counts as relaxed if no force is over 0.15 eV/Å. A learned potential proposes how the ions follow a strain or a field, and directions in which it slides are pinned. That can leave one cell's modulus a fifth too high. The moduli are Voigt's averages, an upper bound. Neighbours are counted within 1.32 times the cation's usual distance to its three nearest anions, and their means are over the cations. The mean bond length averages each kind of bond's median. The formation energy is from the elements' crystals and molecules, whose runs had their own cutoff and k-meshes, with no correction. The electrons' responses are plain r²SCAN's. The spectrum is of independent electrons on a finer mesh, with the empty bands raised by HSE06's shift. Tauc's line is fitted where α is 30,000 to 200,000 per cm, and no gap is given where it ends well below the cells' lowest transitions. The index is at 633 nm, from ε∞ in a finite field, with that spectrum's dispersion.", "check_against_measurements": {"summary": "Against measurements on dense films and bulk glasses of oxides and oxynitrides, this method's mean error, and its root-mean-square error in a change, were: density 1% low and 5% (45 cases); Young's modulus 18% low and 21% (29 cases); index 1% high and 3% (34 cases); dielectric constant κ 3% low and 37% (76 cases); Tauc gap 13% low and 23% (31 cases, and 1 with no value). Over amorphous materials of all sorts, they were 1% high and 2% for 50 bond lengths, and 1% high and 13% for 53 coordination numbers. No formation energy or thermal conductivity was compared.", "properties": {"density": {"bar": "met", "least_change_taken_as_resolved": "12%"}, "Young's modulus": {"bar": "missed, with an error in a change of 21% (23% among films), against a bar of 11% and 64% for predicting no change", "least_change_taken_as_resolved": "26%"}, "refractive index": {"bar": "missed, with an error in a change of 4.1% among films, against a bar of 3.5% and 19% for predicting no change", "least_change_taken_as_resolved": "7%"}, "dielectric constant κ": {"bar": "missed, with an error in a change of 37% (45% among films), against a bar of 15% and 90% for predicting no change", "least_change_taken_as_resolved": "57%"}, "Tauc gap": {"bar": "missed, with an error in a change of 23%, against a bar of 9% and 39% for predicting no change", "least_change_taken_as_resolved": "26%"}, "mean bond length": {"bar": "missed, with an error in a change of 2.7% among films, against a bar of 2% and 22% for predicting no change", "least_change_taken_as_resolved": "4%"}, "mean coordination number": {"bar": "missed, with an error in a change of 13% (15% among films), against a bar of 10% and 69% for predicting no change", "least_change_taken_as_resolved": "17%"}}}, "density_g_per_cm3": {"mean": 6.625, "standard_error": 0.076, "cells": 6}, "youngs_modulus_gpa": {"mean": 151.625, "standard_error": 4.135, "cells": 6}, "refractive_index": {"mean": 1.957, "standard_error": 0.008, "cells": 4}, "static_dielectric_constant": {"mean": 13.958, "standard_error": 0.541, "cells": 4}, "tauc_gap_ev": {"mean": 4.753, "standard_error": 0.116, "cells": 4}, "mean_coordination": {"mean": 5.247, "standard_error": 0.06, "cells": 6}, "mean_bond_length_angstrom": {"mean": 1.983, "standard_error": 0.004, "cells": 6}, "formation_energy_ev_per_atom": {"mean": -3.226, "standard_error": 0.008, "cells": 6}, "reuss_lower_bound_on_youngs_modulus_gpa": 142.456, "neighbours": {"Al": {"N": {"number": 0.552, "median_distance_angstrom": 1.863}, "O": {"number": 3.888, "median_distance_angstrom": 1.802}}, "Hf": {"N": {"number": 0.832, "median_distance_angstrom": 2.137}, "O": {"number": 5.29, "median_distance_angstrom": 2.116}}, "N": {"Al": {"number": 1.6, "median_distance_angstrom": 1.863}, "Hf": {"number": 2.225, "median_distance_angstrom": 2.137}}, "O": {"Al": {"number": 1.375, "median_distance_angstrom": 1.802}, "Hf": {"number": 1.726, "median_distance_angstrom": 2.116}}}, "spectrum": {"note": "Near and below the gap it includes the defect states that so fast a quench leaves.", "photon_energy_ev": [3.8, 4.3, 4.8, 5.3, 5.8, 6.3, 6.8, 7.3, 7.8], "epsilon_2": [0.0, 0.0, 0.012, 0.199, 0.722, 1.317, 2.137, 2.986, 3.621]}, "notes_on_the_results": {"remarks": ["HSE06's highest filled and lowest empty levels at Γ, which may be a defect's, lie 5.20, 4.66, 4.46, 4.88 eV apart in the cells. It puts the six levels on each side of the gap 0.99 eV further apart, on average, than r²SCAN does.", "Tauc's line is fitted to the cells' mean r²SCAN spectrum of independent electrons, raised by that much, where α is 30,000 to 200,000 cm⁻¹. α first reaches 10,000 cm⁻¹ at 5.05 eV and 100,000 cm⁻¹ at 5.90 eV.", "The cells' own indices are 1.959, 1.937, 1.956, 1.976, and those cells' mean density is 6.637 g/cm³."]}, "run_times": ["melt and quench on the learned potential PET-MAD-S 1.6 (with VASP's single points, to correct its pressure), 6 runs (98 to 101 atoms): 3,873 to 8,260 s each on 4 vCPUs (AMD EPYC, Intel Xeon).", "r²SCAN+rVV10 relaxation in VASP, 6 runs (98 to 101 atoms): 258 to 705 s each on 16 vCPUs (AMD EPYC, Intel Xeon).", "r²SCAN response to a field in VASP, 4 runs (98 atoms): 702 to 3,566 s each on 16 vCPUs (AMD EPYC, Intel Xeon).", "r²SCAN+rVV10 force constants in VASP, 4 runs (98 atoms): 604 to 1,747 s each on 16 vCPUs (AMD EPYC).", "r²SCAN+rVV10 elastic constants in VASP, 6 runs (98 to 101 atoms): 697 to 1,368 s each on 16 vCPUs (AMD EPYC).", "HSE06 levels in VASP, 4 runs (98 atoms): 117 to 228 s each on 16 vCPUs (AMD EPYC, Intel Xeon).", "r²SCAN optical spectrum in VASP, 4 runs (98 atoms): 481 to 700 s each on 16 vCPUs (AMD EPYC)."]}